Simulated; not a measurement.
{"formula": "HfTiAs2", "space_group": "P-3m1", "property": "electric field gradients and quadrupole couplings", "method": {"name": "r²SCAN", "program": "dft", "known_error": "In our tests on 74 crystals, 83 quadrupole couplings of various elements lay typically 10% from the measured ones, and within 25% four times in five, though small ones can be far off."}, "notes": ["The gradients are for atoms at rest. Vzz is the tensor's principal value of largest size. A coupling is the size of eQVzz/h, for the isotope's tabulated quadrupole moment Q (Stone, IAEA, INDC(NDS)-0833, 2021).", "Spin–orbit coupling is left out, which can move the gradients at and beside Hf. In our tests it moved some heavy elements' by next to nothing, and Bi's in Bi₂Se₃ by over half."], "caution": "Some of these results are doubtful; see the notes after them.", "values": {"sites": {"Hf": {"Vzz_1e21_V_per_m2": -22.9, "asymmetry": 0.0, "isotope": "177Hf", "quadrupole_coupling_size_MHz": 1870, "highest_NQR_line_MHz": 401}, "Ti": {"Vzz_1e21_V_per_m2": -5.64, "asymmetry": 0.0, "isotope": "49Ti", "quadrupole_coupling_size_MHz": 33.7, "highest_NQR_line_MHz": 7.21}, "As": {"Vzz_1e21_V_per_m2": 2.11, "asymmetry": 0.0, "Vzz_axis": "along c", "isotope": "75As", "quadrupole_coupling_size_MHz": 15.9, "highest_NQR_line_MHz": 7.93}}}, "structure": {"cell": {"a": 3.747, "c": 6.236}, "sites": [["Hf", "1a", 0, 0, 0], ["Ti", "1b", 0, 0, 0.5], ["As", "2d", "1/3", "2/3", 0.262]], "relaxed_in": "r²SCAN", "starting_structure": "a calculated one from the Alexandria database"}, "ground_state": {"method": "r²SCAN", "program": "dft", "energy_above_hull_meV_per_atom": 22, "magnetic_order": "none"}, "notes_on_the_results": {"notes": ["By Löwdin's projections, As's p orbital along the axis of Vzz holds 1.32 electrons, and the two across it 1.31 each on average. These counts move charge from anions to cations, so they compare only between sites with like neighbours, and to about 0.03 electron. In our tests an imbalance of under 0.2 electron followed the gradient poorly.", "At Hf and Ti, a coarser mesh of k-points may change the gradient by up to a quarter, or by 0.04 × 10²¹ V/m² where it is small.", "The remaining notes are on the crystal's structure and ground state.", "The crystal lies 22 meV per atom above another structure of this formula, one from OQMD in space group P6_3mc."]}, "run_times": {"this_property": ["r²SCAN single point with electric field gradients, 2 runs (4 atoms): 18 s (6,292 k-points) and 25 s (15,606 k-points) on 16 vCPUs (Intel Xeon).", "r²SCAN single point (4 atoms, 3,300 k-points): 51 s on 4 vCPUs (Intel Xeon).", "Together these used 15 vCPU-minutes."]}}